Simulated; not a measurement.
{"material": "amorphous Be₀.₆Y₀.₄O₁.₂ on GaN", "family": "amorphous insulators on GaN and silicon carbide", "design": {"channel": "GaN", "host": "Be", "guest": "Y", "share": 0.4, "nitrogen": 0}, "what": "one periodic stack of amorphous Be₀.₆Y₀.₄O₁.₂ and GaN(0001), with two interfaces", "formula": "Be36Ga120Y24H18N120O81", "method": "Quenched from the melt with the learned potential PET-MAD, and partly relaxed in r²SCAN with the channel's inner planes held. The barriers use this stack's line-up, HSE06 edges for the channel, and dielectric-dependent PBE0 edges for the vibrating glass. The channel is two mirrored halves, whose backs are capped with hydrogen and face each other across a gap.", "check_against_measurements": {"summary": "Barriers for holes were compared with 18 photoemission values from three groups, mostly of simple oxides on GaN. A change of insulator within one group's values was 0.63 eV off, against 1.03 eV for predicting no change, but among the metal oxides alone it was hardly better than predicting no change. Barriers for electrons failed the same check (1.6 eV off, no better than no change), and oxynitrides, the interface's own dipole and the other properties are unchecked.", "properties": {"barrier for holes": {"bar": "missed, with an error in a change of 0.63 eV, where 0.5 was allowed and predicting no change gives 1.03", "least_change_taken_as_resolved": "0.65 eV"}}, "failed": {"barrier for electrons": "an error in a change of 1.63 eV, against a bar of 0.50 and 1.60 for predicting no change"}}, "known_limit": "Against 12 measured cases on GaN and SiC, ten of this method's conduction edges were within about 0.8 eV, as often high as low. MgO's was about 3 eV too low, and that of an oxide of Al and Ti 1.5 eV too high. So a change in the barrier for electrons between insulators was no better than predicting none.", "caveats": ["By our own rule, a cell is partly crystallised if its cations' strongest Bragg peak is over half a perfect crystal's. Glassy ones have 0.15 to 0.4 of it, and some lie between.", "The hybrid's gaps of these glasses can miss those of real films by about 2 eV either way. Silica's is 9.9 eV against a measured 8.9 (Afanas'ev and Stesmans, 2000), and MgO's barriers on GaN are 2.3 eV for holes and 0.1 for electrons, against a measured 1.2 and 2.8 (Supardan and colleagues, 2019)."], "quench_ps": 13.8, "partly_crystallised": false, "strongest_bragg_peak_of_the_cations": 0.116, "barriers_ev": {"electrons": 2.724, "holes": 0.836}, "r2scan_gap_at_one_k_point_ev": 2.223, "largest_force_left_ev_angstrom": 0.098, "structure_from_learned_potential": {"lattice_angstrom": [[9.567, 5.524, 0.0], [-9.567, 5.524, 0.0], [0.0, 0.0, 45.784]], "sites_fractional": [["Ga", 0.9904, 0.4938, 0.6155], ["Ga", 0.1683, 0.8274, 0.6133], ["Ga", 0.9994, 0.0031, 0.6112], ["Ga", 0.1637, 0.3341, 0.6102], ["Ga", 0.3307, 0.6635, 0.6125], ["Ga", 0.3289, 0.1696, 0.6084], ["Ga", 0.493, 0.4956, 0.6144], ["Ga", 0.6698, 0.8294, 0.615], ["Ga", 0.4993, 0.005, 0.615], ["Ga", 0.6591, 0.3402, 0.6118], ["Ga", 0.8368, 0.6663, 0.6134], ["Ga", 0.8217, 0.1559, 0.6101], ["N", 0.1606, 0.6593, 0.5995], ["N", 0.3302, 0.9974, 0.5996], ["N", 0.1609, 0.1671, 0.5962], ["N", 0.3315, 0.5005, 0.5978], ["N", 0.5024, 0.8357, 0.6017], ["N", 0.4938, 0.335, 0.5963], ["N", 0.6652, 0.6618, 0.6008], ["N", 0.8284, 0.9928, 0.5974], ["N", 0.6615, 0.1711, 0.599], ["N", 0.8325, 0.5013, 0.5986], ["N", 0.0036, 0.835, 0.5999], ["N", 0.9915, 0.3283, 0.5995], ["Ga", 0.1654, 0.665, 0.5565], ["Ga", 0.3331, 0.999, 0.5562], ["Ga", 0.1657, 0.1668, 0.5547], ["Ga", 0.334, 0.5002, 0.5557], ["Ga", 0.5012, 0.8341, 0.5573], ["Ga", 0.4999, 0.3346, 0.555], ["Ga", 0.6662, 0.6656, 0.5571], ["Ga", 0.8325, 0.9983, 0.5554], ["Ga", 0.6653, 0.1674, 0.5561], ["Ga", 0.8338, 0.5004, 0.5562], ["Ga", 0.0007, 0.8335, 0.5564], ["Ga", 0.9989, 0.3334, 0.5562], ["N", 0.0, 0.5, 0.5421], ["N", 0.1667, 0.8333, 0.5421], ["N", 0.0, 0.0, 0.5421], ["N", 0.1667, 0.3333, 0.5421], ["N", 0.3333, 0.6667, 0.5421], ["N", 0.3333, 0.1667, 0.5421], ["N", 0.5, 0.5, 0.5421], ["N", 0.6667, 0.8333, 0.5421], ["N", 0.5, 0.0, 0.5421], ["N", 0.6667, 0.3333, 0.5421], ["N", 0.8333, 0.6667, 0.5421], ["N", 0.8333, 0.1667, 0.5421], ["Ga", 0.0, 0.5, 0.4994], ["Ga", 0.1667, 0.8333, 0.4994], ["Ga", 0.0, 0.0, 0.4994], ["Ga", 0.1667, 0.3333, 0.4994], ["Ga", 0.3333, 0.6667, 0.4994], ["Ga", 0.3333, 0.1667, 0.4994], ["Ga", 0.5, 0.5, 0.4994], ["Ga", 0.6667, 0.8333, 0.4994], ["Ga", 0.5, 0.0, 0.4994], ["Ga", 0.6667, 0.3333, 0.4994], ["Ga", 0.8333, 0.6667, 0.4994], ["Ga", 0.8333, 0.1667, 0.4994], ["N", 0.1667, 0.6667, 0.4854], ["N", 0.3333, 1.0, 0.4854], ["N", 0.1667, 0.1667, 0.4854], ["N", 0.3333, 0.5, 0.4854], ["N", 0.5, 0.8333, 0.4854], ["N", 0.5, 0.3333, 0.4854], ["N", 0.6667, 0.6667, 0.4854], ["N", 0.8333, 1.0, 0.4854], ["N", 0.6667, 0.1667, 0.4854], ["N", 0.8333, 0.5, 0.4854], ["N", 0.0, 0.8333, 0.4854], ["N", 1.0, 0.3333, 0.4854], ["Ga", 0.1667, 0.6667, 0.4427], ["Ga", 0.3333, 1.0, 0.4427], ["Ga", 0.1667, 0.1667, 0.4427], ["Ga", 0.3333, 0.5, 0.4427], ["Ga", 0.5, 0.8333, 0.4427], ["Ga", 0.5, 0.3333, 0.4427], ["Ga", 0.6667, 0.6667, 0.4427], ["Ga", 0.8333, 1.0, 0.4427], ["Ga", 0.6667, 0.1667, 0.4427], ["Ga", 0.8333, 0.5, 0.4427], ["Ga", 0.0, 0.8333, 0.4427], ["Ga", 1.0, 0.3333, 0.4427], ["N", 0.0, 0.5, 0.4287], ["N", 0.1667, 0.8333, 0.4287], ["N", 0.0, 0.0, 0.4287], ["N", 0.1667, 0.3333, 0.4287], ["N", 0.3333, 0.6667, 0.4287], ["N", 0.3333, 0.1667, 0.4287], ["N", 0.5, 0.5, 0.4287], ["N", 0.6667, 0.8333, 0.4287], ["N", 0.5, 0.0, 0.4287], ["N", 0.6667, 0.3333, 0.4287], ["N", 0.8333, 0.6667, 0.4287], ["N", 0.8333, 0.1667, 0.4287], ["Ga", 0.0, 0.5, 0.3859], ["Ga", 0.1667, 0.8333, 0.3859], ["Ga", 0.0, 0.0, 0.3859], ["Ga", 0.1667, 0.3333, 0.3859], ["Ga", 0.3333, 0.6667, 0.3859], ["Ga", 0.3333, 0.1667, 0.3859], ["Ga", 0.5, 0.5, 0.3859], ["Ga", 0.6667, 0.8333, 0.3859], ["Ga", 0.5, 0.0, 0.3859], ["Ga", 0.6667, 0.3333, 0.3859], ["Ga", 0.8333, 0.6667, 0.3859], ["Ga", 0.8333, 0.1667, 0.3859], ["N", 0.1667, 0.6667, 0.3719], ["N", 0.3333, 1.0, 0.3719], ["N", 0.1667, 0.1667, 0.3719], ["N", 0.3333, 0.5, 0.3719], ["N", 0.5, 0.8333, 0.3719], ["N", 0.5, 0.3333, 0.3719], ["N", 0.6667, 0.6667, 0.3719], ["N", 0.8333, 1.0, 0.3719], ["N", 0.6667, 0.1667, 0.3719], ["N", 0.8333, 0.5, 0.3719], ["N", 0.0, 0.8333, 0.3719], ["N", 1.0, 0.3333, 0.3719], ["H", 0.3333, 1.0, 0.3497], ["H", 0.1667, 0.1667, 0.3497], ["H", 0.3333, 0.5, 0.3497], ["H", 0.5, 0.8333, 0.3497], ["H", 0.6667, 0.6667, 0.3497], ["H", 0.6667, 0.1667, 0.3497], ["H", 0.8333, 0.5, 0.3497], ["H", 0.0, 0.8333, 0.3497], ["H", 1.0, 0.3333, 0.3497], ["Ga", 0.005, 0.5004, 0.9993], ["Ga", 0.1677, 0.8315, 0.0007], ["Ga", 0.015, 0.0034, 0.9944], ["Ga", 0.1714, 0.3353, 0.9992], ["Ga", 0.3347, 0.6644, 0.0032], ["Ga", 0.3384, 0.1638, 0.0019], ["Ga", 0.5019, 0.5038, 0.9997], ["Ga", 0.6683, 0.829, 0.9987], ["Ga", 0.5007, 0.9926, 0.0005], ["Ga", 0.6706, 0.3344, 0.9979], ["Ga", 0.8311, 0.6669, 0.0006], ["Ga", 0.8353, 0.1652, 0.007], ["N", 0.1668, 0.6658, 0.0149], ["N", 0.3361, 0.9964, 0.0152], ["N", 0.1712, 0.1676, 0.013], ["N", 0.3341, 0.4966, 0.0153], ["N", 0.5065, 0.8336, 0.015], ["N", 0.5047, 0.3357, 0.0131], ["N", 0.6671, 0.6664, 0.0153], ["N", 0.8417, 0.9989, 0.0105], ["N", 0.6677, 0.1654, 0.0141], ["N", 0.8359, 0.4986, 0.0128], ["N", 0.0009, 0.8355, 0.013], ["N", 0.0024, 0.3325, 0.0141], ["Ga", 0.1665, 0.6669, 0.0571], ["Ga", 0.3334, 0.9991, 0.0573], ["Ga", 0.1666, 0.1665, 0.056], ["Ga", 0.3338, 0.4991, 0.0572], ["Ga", 0.5013, 0.8337, 0.0571], ["Ga", 0.5011, 0.3345, 0.0562], ["Ga", 0.6663, 0.6662, 0.057], ["Ga", 0.8347, 0.9973, 0.0563], ["Ga", 0.665, 0.1668, 0.0573], ["Ga", 0.8335, 0.4996, 0.056], ["Ga", 0.0002, 0.8342, 0.056], ["Ga", 0.0024, 0.3354, 0.0573], ["N", 0.0, 0.5, 0.0707], ["N", 0.1667, 0.8333, 0.0707], ["N", 0.0, 0.0, 0.0707], ["N", 0.1667, 0.3333, 0.0707], ["N", 0.3333, 0.6667, 0.0707], ["N", 0.3333, 0.1667, 0.0707], ["N", 0.5, 0.5, 0.0707], ["N", 0.6667, 0.8333, 0.0707], ["N", 0.5, 0.0, 0.0707], ["N", 0.6667, 0.3333, 0.0707], ["N", 0.8333, 0.6667, 0.0707], ["N", 0.8333, 0.1667, 0.0707], ["Ga", 0.0, 0.5, 0.1135], ["Ga", 0.1667, 0.8333, 0.1135], ["Ga", 0.0, 0.0, 0.1135], ["Ga", 0.1667, 0.3333, 0.1135], ["Ga", 0.3333, 0.6667, 0.1135], ["Ga", 0.3333, 0.1667, 0.1135], ["Ga", 0.5, 0.5, 0.1135], ["Ga", 0.6667, 0.8333, 0.1135], ["Ga", 0.5, 0.0, 0.1135], ["Ga", 0.6667, 0.3333, 0.1135], ["Ga", 0.8333, 0.6667, 0.1135], ["Ga", 0.8333, 0.1667, 0.1135], ["N", 0.1667, 0.6667, 0.1274], ["N", 0.3333, 1.0, 0.1274], ["N", 0.1667, 0.1667, 0.1274], ["N", 0.3333, 0.5, 0.1274], ["N", 0.5, 0.8333, 0.1274], ["N", 0.5, 0.3333, 0.1274], ["N", 0.6667, 0.6667, 0.1274], ["N", 0.8333, 1.0, 0.1274], ["N", 0.6667, 0.1667, 0.1274], ["N", 0.8333, 0.5, 0.1274], ["N", 0.0, 0.8333, 0.1274], ["N", 1.0, 0.3333, 0.1274], ["Ga", 0.1667, 0.6667, 0.1702], ["Ga", 0.3333, 1.0, 0.1702], ["Ga", 0.1667, 0.1667, 0.1702], ["Ga", 0.3333, 0.5, 0.1702], ["Ga", 0.5, 0.8333, 0.1702], ["Ga", 0.5, 0.3333, 0.1702], ["Ga", 0.6667, 0.6667, 0.1702], ["Ga", 0.8333, 1.0, 0.1702], ["Ga", 0.6667, 0.1667, 0.1702], ["Ga", 0.8333, 0.5, 0.1702], ["Ga", 0.0, 0.8333, 0.1702], ["Ga", 1.0, 0.3333, 0.1702], ["N", 0.0, 0.5, 0.1842], ["N", 0.1667, 0.8333, 0.1842], ["N", 0.0, 0.0, 0.1842], ["N", 0.1667, 0.3333, 0.1842], ["N", 0.3333, 0.6667, 0.1842], ["N", 0.3333, 0.1667, 0.1842], ["N", 0.5, 0.5, 0.1842], ["N", 0.6667, 0.8333, 0.1842], ["N", 0.5, 0.0, 0.1842], ["N", 0.6667, 0.3333, 0.1842], ["N", 0.8333, 0.6667, 0.1842], ["N", 0.8333, 0.1667, 0.1842], ["Ga", 0.0, 0.5, 0.2269], ["Ga", 0.1667, 0.8333, 0.2269], ["Ga", 0.0, 0.0, 0.2269], ["Ga", 0.1667, 0.3333, 0.2269], ["Ga", 0.3333, 0.6667, 0.2269], ["Ga", 0.3333, 0.1667, 0.2269], ["Ga", 0.5, 0.5, 0.2269], ["Ga", 0.6667, 0.8333, 0.2269], ["Ga", 0.5, 0.0, 0.2269], ["Ga", 0.6667, 0.3333, 0.2269], ["Ga", 0.8333, 0.6667, 0.2269], ["Ga", 0.8333, 0.1667, 0.2269], ["N", 0.1667, 0.6667, 0.2409], ["N", 0.3333, 1.0, 0.2409], ["N", 0.1667, 0.1667, 0.2409], ["N", 0.3333, 0.5, 0.2409], ["N", 0.5, 0.8333, 0.2409], ["N", 0.5, 0.3333, 0.2409], ["N", 0.6667, 0.6667, 0.2409], ["N", 0.8333, 1.0, 0.2409], ["N", 0.6667, 0.1667, 0.2409], ["N", 0.8333, 0.5, 0.2409], ["N", 0.0, 0.8333, 0.2409], ["N", 1.0, 0.3333, 0.2409], ["H", 0.3333, 1.0, 0.2632], ["H", 0.1667, 0.1667, 0.2632], ["H", 0.3333, 0.5, 0.2632], ["H", 0.5, 0.8333, 0.2632], ["H", 0.6667, 0.6667, 0.2632], ["H", 0.6667, 0.1667, 0.2632], ["H", 0.8333, 0.5, 0.2632], ["H", 0.0, 0.8333, 0.2632], ["H", 1.0, 0.3333, 0.2632], ["Y", 0.1656, 0.579, 0.7286], ["Be", 0.4587, 0.869, 0.8656], ["O", 0.8065, 0.4606, 0.9101], ["O", 0.5252, 0.599, 0.8644], ["Be", 0.6734, 0.6543, 0.9463], ["Y", 0.7623, 0.4495, 0.686], ["O", 0.4751, 0.2784, 0.6929], ["Y", 0.0384, 0.0322, 0.7844], ["O", 0.3305, 0.7589, 0.7032], ["Be", 0.6112, 0.7444, 0.8515], ["O", 0.1477, 0.712, 0.904], ["Y", 0.7174, 0.0235, 0.8268], ["O", 0.2188, 0.0839, 0.8192], ["O", 0.0248, 0.6722, 0.7247], ["O", 0.2976, 0.496, 0.6988], ["O", 0.6332, 0.3552, 0.7882], ["Be", 0.5001, 0.1429, 0.9564], ["Be", 0.2731, 0.4541, 0.7948], ["Y", 0.8905, 0.3435, 0.8845], ["O", 0.6044, 0.8608, 0.7338], ["Y", 0.5, 0.233, 0.7377], ["O", 0.7577, 0.6354, 0.7649], ["O", 0.4987, 0.0019, 0.9597], ["Be", 0.5118, 0.6205, 0.9008], ["Be", 0.0372, 0.0807, 0.9253], ["O", 0.0186, 0.3649, 0.7178], ["Be", 0.1594, 0.695, 0.8689], ["Y", 0.3389, 0.3099, 0.933], ["O", 0.7962, 0.9806, 0.7847], ["O", 0.0794, 0.0322, 0.9549], ["Y", 0.9609, 0.645, 0.9333], ["O", 0.9494, 0.463, 0.6549], ["O", 0.3552, 0.1401, 0.9615], ["Y", 0.8009, 0.0763, 0.7397], ["Y", 0.5118, 0.6855, 0.7014], ["Y", 0.6672, 0.5016, 0.8783], ["Y", 0.662, 0.9437, 0.9145], ["O", 0.268, 0.9931, 0.914], ["O", 0.2646, 0.4888, 0.7594], ["Y", 0.1937, 0.2994, 0.7283], ["O", 0.8053, 0.6573, 0.9612], ["Be", 0.4717, 0.3454, 0.6632], ["Be", 0.3827, 0.4512, 0.8657], ["Y", 0.3281, 0.8078, 0.9329], ["Be", 0.2784, 0.7371, 0.6712], ["O", 0.7494, 0.2199, 0.8055], ["O", 0.7353, 0.2371, 0.6887], ["O", 0.3168, 0.2014, 0.6474], ["O", 0.6359, 0.1313, 0.7522], ["Be", 0.832, 0.9942, 0.6635], ["O", 0.2245, 0.7545, 0.7771], ["O", 0.3626, 0.0218, 0.7234], ["Be", 0.2152, 0.4416, 0.8943], ["Be", 0.8598, 0.7965, 0.8318], ["O", 0.4465, 0.0933, 0.7876], ["O", 0.8835, 0.0387, 0.6958], ["Be", 0.7038, 0.4764, 0.766], ["Y", 0.9843, 0.7024, 0.7746], ["O", 0.99, 0.8209, 0.9012], ["O", 0.4637, 0.9296, 0.8978], ["O", 0.8856, 0.9993, 0.9121], ["Be", 0.0202, 0.0217, 0.6897], ["O", 0.3638, 0.4666, 0.9027], ["O", 0.7525, 0.3924, 0.8481], ["O", 0.3126, 0.7271, 0.8569], ["O", 0.0852, 0.4139, 0.9109], ["O", 0.5038, 0.531, 0.9594], ["Be", 0.0979, 0.425, 0.9445], ["Be", 0.9962, 0.8073, 0.8646], ["O", 0.3622, 0.3055, 0.757], ["O", 0.3175, 0.6422, 0.6527], ["O", 0.0584, 0.9021, 0.751], ["O", 0.1693, 0.3473, 0.9593], ["Be", 0.1755, 0.1966, 0.6599], ["O", 0.6896, 0.186, 0.9063], ["O", 0.7764, 0.0972, 0.6495], ["Be", 0.4128, 0.4744, 0.7612], ["O", 0.2265, 0.4393, 0.8601], ["O", 0.66, 0.6388, 0.9122], ["O", 0.3892, 0.3191, 0.8543], ["O", 0.6275, 0.391, 0.648], ["O", 0.5312, 0.3095, 0.9094], ["Y", 0.1347, 0.1778, 0.8545], ["O", 0.4496, 0.4823, 0.6545], ["Be", 0.7725, 0.7301, 0.6707], ["O", 0.0235, 0.5, 0.9595], ["O", 0.6496, 0.7974, 0.959], ["Y", 0.4062, 0.2874, 0.8061], ["Be", 0.0532, 0.8274, 0.7227], ["Y", 0.2937, 0.9299, 0.818], ["Be", 0.6173, 0.1788, 0.784], ["Be", 0.4824, 0.6738, 0.9506], ["O", 0.1537, 0.8418, 0.8599], ["O", 0.9214, 0.2024, 0.8493], ["O", 0.3502, 0.6703, 0.9642], ["O", 0.2332, 0.5593, 0.8111], ["O", 0.6397, 0.2855, 0.9588], ["O", 0.7212, 0.829, 0.6556], ["O", 0.1686, 0.1553, 0.6927], ["O", 0.9525, 0.9302, 0.8582], ["Y", 0.6291, 0.7425, 0.7797], ["Be", 0.6768, 0.5868, 0.7313], ["O", 0.8669, 0.6672, 0.8515], ["O", 0.5039, 0.0401, 0.655], ["O", 0.5308, 0.5798, 0.7401], ["Y", 0.4423, 0.9143, 0.7497], ["O", 0.1652, 0.8389, 0.9604], ["Y", 0.0072, 0.371, 0.8162], ["Be", 0.2084, 0.9946, 0.9465], ["Y", 0.3179, 0.0492, 0.6811], ["O", 0.6138, 0.8747, 0.8652], ["O", 0.4694, 0.8037, 0.7913], ["O", 0.6917, 0.4433, 0.7325], ["Be", 0.7511, 0.3658, 0.8128], ["Be", 0.9009, 0.5472, 0.8399], ["Be", 0.6575, 0.122, 0.6663], ["O", 0.166, 0.3362, 0.6514], ["O", 0.1595, 0.2925, 0.8067], ["Be", 0.3042, 0.4838, 0.6647], ["O", 0.015, 0.152, 0.7507], ["O", 0.7082, 0.6496, 0.6984], ["O", 0.1798, 0.8056, 0.6558], ["O", 0.0045, 0.0475, 0.6503], ["Be", 0.1543, 0.8632, 0.896], ["O", 0.4842, 0.0055, 0.8444], ["O", 0.7104, 0.7806, 0.8259], ["Be", 0.3117, 0.6959, 0.7925], ["Be", 0.0317, 0.7815, 0.6683], ["Y", 0.4685, 0.1153, 0.8851], ["O", 0.9643, 0.8304, 0.8062], ["Be", 0.2586, 0.5803, 0.8445], ["O", 0.879, 0.6942, 0.6545], ["Be", 0.9233, 0.9117, 0.8919], ["Y", 0.9551, 0.2872, 0.6757], ["O", 0.0324, 0.5396, 0.8548], ["O", 0.481, 0.7249, 0.918], ["Be", 0.6749, 0.3178, 0.9236], ["O", 0.1558, 0.1797, 0.9038], ["O", 0.4409, 0.5036, 0.7955], ["O", 0.0503, 0.8893, 0.6916], ["O", 0.9047, 0.5048, 0.8041]]}, "structure_after_r2scan": {"lattice_angstrom": [[9.567, 5.524, 0.0], [-9.567, 5.524, 0.0], [0.0, 0.0, 45.784]], "sites_fractional": [["Ga", 0.9899, 0.4934, 0.6155], ["Ga", 0.1687, 0.8278, 0.6133], ["Ga", 0.0009, 0.0039, 0.6114], ["Ga", 0.1653, 0.3348, 0.6106], ["Ga", 0.3313, 0.6638, 0.6124], ["Ga", 0.3301, 0.1696, 0.6089], ["Ga", 0.4943, 0.4961, 0.6144], ["Ga", 0.671, 0.8301, 0.6152], ["Ga", 0.5005, 0.0052, 0.6151], ["Ga", 0.6604, 0.3411, 0.6115], ["Ga", 0.838, 0.6672, 0.6138], ["Ga", 0.8231, 0.1564, 0.6102], ["N", 0.1608, 0.6595, 0.5995], ["N", 0.3315, 0.9979, 0.5996], ["N", 0.1628, 0.1681, 0.5965], ["N", 0.3325, 0.5009, 0.5977], ["N", 0.5035, 0.8361, 0.6015], ["N", 0.494, 0.335, 0.5962], ["N", 0.6665, 0.6626, 0.6008], ["N", 0.8297, 0.9932, 0.5975], ["N", 0.6628, 0.1714, 0.599], ["N", 0.8333, 0.5025, 0.5985], ["N", 0.0045, 0.8359, 0.5998], ["N", 0.9929, 0.3286, 0.5995], ["Ga", 0.1653, 0.6649, 0.5566], ["Ga", 0.3333, 0.9991, 0.5564], ["Ga", 0.1659, 0.167, 0.5549], ["Ga", 0.3341, 0.5002, 0.5558], ["Ga", 0.5014, 0.8342, 0.5574], ["Ga", 0.4997, 0.3346, 0.555], ["Ga", 0.6664, 0.6657, 0.5573], ["Ga", 0.8326, 0.9983, 0.5556], ["Ga", 0.6654, 0.1675, 0.5563], ["Ga", 0.834, 0.5008, 0.5563], ["Ga", 0.0008, 0.8336, 0.5566], ["Ga", 0.9991, 0.3335, 0.5565], ["N", 0.0, 0.5, 0.5421], ["N", 0.1667, 0.8333, 0.5421], ["N", 0.0, 0.0, 0.5421], ["N", 0.1667, 0.3333, 0.5421], ["N", 0.3333, 0.6667, 0.5421], ["N", 0.3333, 0.1667, 0.5421], ["N", 0.5, 0.5, 0.5421], ["N", 0.6667, 0.8333, 0.5421], ["N", 0.5, 0.0, 0.5421], ["N", 0.6667, 0.3333, 0.5421], ["N", 0.8333, 0.6667, 0.5421], ["N", 0.8333, 0.1667, 0.5421], ["Ga", 0.0, 0.5, 0.4994], ["Ga", 0.1667, 0.8333, 0.4994], ["Ga", 0.0, 0.0, 0.4994], ["Ga", 0.1667, 0.3333, 0.4994], ["Ga", 0.3333, 0.6667, 0.4994], ["Ga", 0.3333, 0.1667, 0.4994], ["Ga", 0.5, 0.5, 0.4994], ["Ga", 0.6667, 0.8333, 0.4994], ["Ga", 0.5, 0.0, 0.4994], ["Ga", 0.6667, 0.3333, 0.4994], ["Ga", 0.8333, 0.6667, 0.4994], ["Ga", 0.8333, 0.1667, 0.4994], ["N", 0.1667, 0.6667, 0.4854], ["N", 0.3333, 1.0, 0.4854], ["N", 0.1667, 0.1667, 0.4854], ["N", 0.3333, 0.5, 0.4854], ["N", 0.5, 0.8333, 0.4854], ["N", 0.5, 0.3333, 0.4854], ["N", 0.6667, 0.6667, 0.4854], ["N", 0.8333, 1.0, 0.4854], ["N", 0.6667, 0.1667, 0.4854], ["N", 0.8333, 0.5, 0.4854], ["N", 0.0, 0.8333, 0.4854], ["N", 1.0, 0.3333, 0.4854], ["Ga", 0.1667, 0.6667, 0.4427], ["Ga", 0.3333, 1.0, 0.4427], ["Ga", 0.1667, 0.1667, 0.4427], ["Ga", 0.3333, 0.5, 0.4427], ["Ga", 0.5, 0.8333, 0.4427], ["Ga", 0.5, 0.3333, 0.4427], ["Ga", 0.6667, 0.6667, 0.4427], ["Ga", 0.8333, 1.0, 0.4427], ["Ga", 0.6667, 0.1667, 0.4427], ["Ga", 0.8333, 0.5, 0.4427], ["Ga", 0.0, 0.8333, 0.4427], ["Ga", 1.0, 0.3333, 0.4427], ["N", 0.0, 0.5, 0.4287], ["N", 0.1667, 0.8333, 0.4287], ["N", 0.0, 0.0, 0.4287], ["N", 0.1667, 0.3333, 0.4287], ["N", 0.3333, 0.6667, 0.4287], ["N", 0.3333, 0.1667, 0.4287], ["N", 0.5, 0.5, 0.4287], ["N", 0.6667, 0.8333, 0.4287], ["N", 0.5, 0.0, 0.4287], ["N", 0.6667, 0.3333, 0.4287], ["N", 0.8333, 0.6667, 0.4287], ["N", 0.8333, 0.1667, 0.4287], ["Ga", 0.0, 0.5, 0.3859], ["Ga", 0.1667, 0.8333, 0.3859], ["Ga", 0.0, 0.0, 0.3859], ["Ga", 0.1667, 0.3333, 0.3859], ["Ga", 0.3333, 0.6667, 0.3859], ["Ga", 0.3333, 0.1667, 0.3859], ["Ga", 0.5, 0.5, 0.3859], ["Ga", 0.6667, 0.8333, 0.3859], ["Ga", 0.5, 0.0, 0.3859], ["Ga", 0.6667, 0.3333, 0.3859], ["Ga", 0.8333, 0.6667, 0.3859], ["Ga", 0.8333, 0.1667, 0.3859], ["N", 0.1667, 0.6667, 0.3719], ["N", 0.3333, 1.0, 0.3719], ["N", 0.1667, 0.1667, 0.3719], ["N", 0.3333, 0.5, 0.3719], ["N", 0.5, 0.8333, 0.3719], ["N", 0.5, 0.3333, 0.3719], ["N", 0.6667, 0.6667, 0.3719], ["N", 0.8333, 1.0, 0.3719], ["N", 0.6667, 0.1667, 0.3719], ["N", 0.8333, 0.5, 0.3719], ["N", 0.0, 0.8333, 0.3719], ["N", 1.0, 0.3333, 0.3719], ["H", 0.3333, 1.0, 0.3497], ["H", 0.1667, 0.1667, 0.3497], ["H", 0.3333, 0.5, 0.3497], ["H", 0.5, 0.8333, 0.3497], ["H", 0.6667, 0.6667, 0.3497], ["H", 0.6667, 0.1667, 0.3497], ["H", 0.8333, 0.5, 0.3497], ["H", 0.0, 0.8333, 0.3497], ["H", 1.0, 0.3333, 0.3497], ["Ga", 0.0043, 0.502, 0.9992], ["Ga", 0.1672, 0.833, 0.0005], ["Ga", 0.0145, 0.0049, 0.9945], ["Ga", 0.1703, 0.3367, 0.9991], ["Ga", 0.3338, 0.6655, 0.0029], ["Ga", 0.3379, 0.1653, 0.0018], ["Ga", 0.5013, 0.5055, 0.9996], ["Ga", 0.6672, 0.8298, 0.9987], ["Ga", 0.5, 0.9938, 0.0003], ["Ga", 0.6701, 0.3356, 0.9979], ["Ga", 0.8302, 0.6683, 0.0005], ["Ga", 0.8349, 0.1669, 0.0069], ["N", 0.1665, 0.6673, 0.0149], ["N", 0.3357, 0.9978, 0.0152], ["N", 0.1708, 0.169, 0.0131], ["N", 0.3336, 0.4981, 0.0153], ["N", 0.5057, 0.8348, 0.015], ["N", 0.5045, 0.3373, 0.0132], ["N", 0.6664, 0.6676, 0.0154], ["N", 0.841, 0.0002, 0.0107], ["N", 0.667, 0.1664, 0.0141], ["N", 0.8354, 0.5, 0.0128], ["N", 0.0004, 0.8368, 0.0131], ["N", 0.002, 0.3342, 0.0143], ["Ga", 0.1665, 0.6672, 0.0569], ["Ga", 0.3333, 0.9992, 0.0571], ["Ga", 0.1667, 0.1668, 0.0559], ["Ga", 0.3338, 0.4993, 0.057], ["Ga", 0.5012, 0.8339, 0.0569], ["Ga", 0.5009, 0.3348, 0.0561], ["Ga", 0.6661, 0.6663, 0.0569], ["Ga", 0.8347, 0.9974, 0.056], ["Ga", 0.6647, 0.1668, 0.0571], ["Ga", 0.8334, 0.4998, 0.0559], ["Ga", 0.0, 0.8343, 0.0558], ["Ga", 0.0024, 0.3357, 0.0572], ["N", 0.0, 0.5, 0.0707], ["N", 0.1667, 0.8333, 0.0707], ["N", 0.0, 0.0, 0.0707], ["N", 0.1667, 0.3333, 0.0707], ["N", 0.3333, 0.6667, 0.0707], ["N", 0.3333, 0.1667, 0.0707], ["N", 0.5, 0.5, 0.0707], ["N", 0.6667, 0.8333, 0.0707], ["N", 0.5, 0.0, 0.0707], ["N", 0.6667, 0.3333, 0.0707], ["N", 0.8333, 0.6667, 0.0707], ["N", 0.8333, 0.1667, 0.0707], ["Ga", 0.0, 0.5, 0.1135], ["Ga", 0.1667, 0.8333, 0.1135], ["Ga", 0.0, 0.0, 0.1135], ["Ga", 0.1667, 0.3333, 0.1135], ["Ga", 0.3333, 0.6667, 0.1135], ["Ga", 0.3333, 0.1667, 0.1135], ["Ga", 0.5, 0.5, 0.1135], ["Ga", 0.6667, 0.8333, 0.1135], ["Ga", 0.5, 0.0, 0.1135], ["Ga", 0.6667, 0.3333, 0.1135], ["Ga", 0.8333, 0.6667, 0.1135], ["Ga", 0.8333, 0.1667, 0.1135], ["N", 0.1667, 0.6667, 0.1274], ["N", 0.3333, 1.0, 0.1274], ["N", 0.1667, 0.1667, 0.1274], ["N", 0.3333, 0.5, 0.1274], ["N", 0.5, 0.8333, 0.1274], ["N", 0.5, 0.3333, 0.1274], ["N", 0.6667, 0.6667, 0.1274], ["N", 0.8333, 1.0, 0.1274], ["N", 0.6667, 0.1667, 0.1274], ["N", 0.8333, 0.5, 0.1274], ["N", 0.0, 0.8333, 0.1274], ["N", 1.0, 0.3333, 0.1274], ["Ga", 0.1667, 0.6667, 0.1702], ["Ga", 0.3333, 1.0, 0.1702], ["Ga", 0.1667, 0.1667, 0.1702], ["Ga", 0.3333, 0.5, 0.1702], ["Ga", 0.5, 0.8333, 0.1702], ["Ga", 0.5, 0.3333, 0.1702], ["Ga", 0.6667, 0.6667, 0.1702], ["Ga", 0.8333, 1.0, 0.1702], ["Ga", 0.6667, 0.1667, 0.1702], ["Ga", 0.8333, 0.5, 0.1702], ["Ga", 0.0, 0.8333, 0.1702], ["Ga", 1.0, 0.3333, 0.1702], ["N", 0.0, 0.5, 0.1842], ["N", 0.1667, 0.8333, 0.1842], ["N", 0.0, 0.0, 0.1842], ["N", 0.1667, 0.3333, 0.1842], ["N", 0.3333, 0.6667, 0.1842], ["N", 0.3333, 0.1667, 0.1842], ["N", 0.5, 0.5, 0.1842], ["N", 0.6667, 0.8333, 0.1842], ["N", 0.5, 0.0, 0.1842], ["N", 0.6667, 0.3333, 0.1842], ["N", 0.8333, 0.6667, 0.1842], ["N", 0.8333, 0.1667, 0.1842], ["Ga", 0.0, 0.5, 0.2269], ["Ga", 0.1667, 0.8333, 0.2269], ["Ga", 0.0, 0.0, 0.2269], ["Ga", 0.1667, 0.3333, 0.2269], ["Ga", 0.3333, 0.6667, 0.2269], ["Ga", 0.3333, 0.1667, 0.2269], ["Ga", 0.5, 0.5, 0.2269], ["Ga", 0.6667, 0.8333, 0.2269], ["Ga", 0.5, 0.0, 0.2269], ["Ga", 0.6667, 0.3333, 0.2269], ["Ga", 0.8333, 0.6667, 0.2269], ["Ga", 0.8333, 0.1667, 0.2269], ["N", 0.1667, 0.6667, 0.2409], ["N", 0.3333, 1.0, 0.2409], ["N", 0.1667, 0.1667, 0.2409], ["N", 0.3333, 0.5, 0.2409], ["N", 0.5, 0.8333, 0.2409], ["N", 0.5, 0.3333, 0.2409], ["N", 0.6667, 0.6667, 0.2409], ["N", 0.8333, 1.0, 0.2409], ["N", 0.6667, 0.1667, 0.2409], ["N", 0.8333, 0.5, 0.2409], ["N", 0.0, 0.8333, 0.2409], ["N", 1.0, 0.3333, 0.2409], ["H", 0.3333, 1.0, 0.2632], ["H", 0.1667, 0.1667, 0.2632], ["H", 0.3333, 0.5, 0.2632], ["H", 0.5, 0.8333, 0.2632], ["H", 0.6667, 0.6667, 0.2632], ["H", 0.6667, 0.1667, 0.2632], ["H", 0.8333, 0.5, 0.2632], ["H", 0.0, 0.8333, 0.2632], ["H", 1.0, 0.3333, 0.2632], ["Y", 0.1703, 0.5868, 0.7277], ["Be", 0.4533, 0.8737, 0.8654], ["O", 0.8025, 0.463, 0.9099], ["O", 0.5225, 0.6075, 0.8647], ["Be", 0.6706, 0.6557, 0.9462], ["Y", 0.7503, 0.4378, 0.6869], ["O", 0.4853, 0.2824, 0.6928], ["Y", 0.0343, 0.04, 0.7843], ["O", 0.333, 0.7666, 0.7022], ["Be", 0.6097, 0.752, 0.8514], ["O", 0.1429, 0.7152, 0.9041], ["Y", 0.7104, 0.0253, 0.8255], ["O", 0.2141, 0.0965, 0.8201], ["O", 0.0358, 0.6846, 0.7264], ["O", 0.3017, 0.5016, 0.6988], ["O", 0.6299, 0.3604, 0.7887], ["Be", 0.4987, 0.1448, 0.9561], ["Be", 0.2728, 0.4645, 0.7948], ["Y", 0.8864, 0.3474, 0.884], ["O", 0.6, 0.8653, 0.7346], ["Y", 0.4968, 0.2384, 0.7391], ["O", 0.7597, 0.6407, 0.7652], ["O", 0.4971, 0.0036, 0.9597], ["Be", 0.5099, 0.6252, 0.9009], ["Be", 0.0352, 0.0849, 0.9255], ["O", 0.0215, 0.3753, 0.7171], ["Be", 0.1558, 0.6996, 0.8689], ["Y", 0.3375, 0.3126, 0.9326], ["O", 0.7945, 0.9846, 0.7844], ["O", 0.078, 0.0356, 0.9551], ["Y", 0.9566, 0.6467, 0.933], ["O", 0.9437, 0.4586, 0.6546], ["O", 0.3542, 0.1427, 0.9616], ["Y", 0.796, 0.0803, 0.7396], ["Y", 0.5148, 0.6922, 0.702], ["Y", 0.6592, 0.5014, 0.8778], ["Y", 0.6579, 0.9504, 0.9137], ["O", 0.2637, 0.9966, 0.9142], ["O", 0.2649, 0.4973, 0.7592], ["Y", 0.191, 0.3057, 0.7288], ["O", 0.8023, 0.6586, 0.9613], ["Be", 0.4724, 0.345, 0.6628], ["Be", 0.3828, 0.4581, 0.8661], ["Y", 0.3245, 0.8086, 0.9325], ["Be", 0.2816, 0.7416, 0.6705], ["O", 0.7461, 0.2258, 0.806], ["O", 0.7351, 0.2299, 0.6898], ["O", 0.3185, 0.2002, 0.648], ["O", 0.6328, 0.1368, 0.7533], ["Be", 0.8356, 0.9956, 0.6638], ["O", 0.2293, 0.7728, 0.7806], ["O", 0.3601, 0.0266, 0.7249], ["Be", 0.2112, 0.4422, 0.8944], ["Be", 0.8584, 0.8028, 0.8319], ["O", 0.4426, 0.101, 0.788], ["O", 0.8858, 0.0397, 0.6961], ["Be", 0.7071, 0.4821, 0.7668], ["Y", 0.9874, 0.7115, 0.7752], ["O", 0.9857, 0.8252, 0.9017], ["O", 0.4587, 0.9328, 0.8977], ["O", 0.8825, 0.0041, 0.9127], ["Be", 0.0238, 0.025, 0.6901], ["O", 0.3613, 0.4709, 0.903], ["O", 0.7508, 0.3978, 0.8482], ["O", 0.3087, 0.7298, 0.8575], ["O", 0.0809, 0.4156, 0.9108], ["O", 0.5018, 0.5334, 0.9595], ["Be", 0.0942, 0.4263, 0.9445], ["Be", 0.9909, 0.8108, 0.865], ["O", 0.3595, 0.3122, 0.757], ["O", 0.3179, 0.6432, 0.6524], ["O", 0.0567, 0.9115, 0.7511], ["O", 0.165, 0.3481, 0.9594], ["Be", 0.1779, 0.1984, 0.6604], ["O", 0.686, 0.1886, 0.9059], ["O", 0.7796, 0.0981, 0.6495], ["Be", 0.4121, 0.4814, 0.7611], ["O", 0.2247, 0.4423, 0.8603], ["O", 0.6563, 0.64, 0.9122], ["O", 0.4004, 0.3323, 0.8548], ["O", 0.6268, 0.3898, 0.6475], ["O", 0.5275, 0.3117, 0.9102], ["Y", 0.1262, 0.1844, 0.8544], ["O", 0.45, 0.4815, 0.6544], ["Be", 0.7734, 0.7306, 0.6709], ["O", 0.0198, 0.5015, 0.9595], ["O", 0.647, 0.7988, 0.9592], ["Y", 0.4015, 0.2961, 0.8065], ["Be", 0.0576, 0.836, 0.7234], ["Y", 0.2838, 0.9411, 0.8186], ["Be", 0.6143, 0.1876, 0.785], ["Be", 0.4814, 0.6785, 0.9505], ["O", 0.1488, 0.8461, 0.8605], ["O", 0.9208, 0.2088, 0.8487], ["O", 0.3475, 0.6717, 0.9641], ["O", 0.2328, 0.5675, 0.8114], ["O", 0.6394, 0.2862, 0.9589], ["O", 0.7231, 0.8307, 0.6558], ["O", 0.1707, 0.1609, 0.6933], ["O", 0.9474, 0.9343, 0.8586], ["Y", 0.6286, 0.7466, 0.7798], ["Be", 0.6788, 0.5912, 0.7318], ["O", 0.8625, 0.6713, 0.8516], ["O", 0.5063, 0.038, 0.6552], ["O", 0.5327, 0.585, 0.7402], ["Y", 0.4412, 0.9225, 0.7521], ["O", 0.163, 0.8412, 0.9605], ["Y", 0.0052, 0.3771, 0.8158], ["Be", 0.2056, 0.9966, 0.9466], ["Y", 0.3229, 0.0497, 0.682], ["O", 0.611, 0.8828, 0.8646], ["O", 0.4746, 0.8142, 0.7932], ["O", 0.6926, 0.4466, 0.7334], ["Be", 0.7487, 0.372, 0.8131], ["Be", 0.8976, 0.5523, 0.8401], ["Be", 0.6597, 0.1181, 0.6666], ["O", 0.1686, 0.3381, 0.6516], ["O", 0.1606, 0.3032, 0.8068], ["Be", 0.3071, 0.486, 0.6649], ["O", 0.0104, 0.1644, 0.7515], ["O", 0.7095, 0.6527, 0.6988], ["O", 0.1815, 0.8083, 0.6556], ["O", 0.008, 0.0504, 0.6505], ["Be", 0.1492, 0.8665, 0.8964], ["O", 0.474, 0.009, 0.8448], ["O", 0.709, 0.7861, 0.8258], ["Be", 0.3156, 0.7115, 0.7956], ["Be", 0.0338, 0.7855, 0.6685], ["Y", 0.4632, 0.1182, 0.8851], ["O", 0.9689, 0.8401, 0.807], ["Be", 0.2548, 0.5836, 0.8451], ["O", 0.8816, 0.6984, 0.6546], ["Be", 0.9183, 0.9156, 0.8923], ["Y", 0.9567, 0.2887, 0.6759], ["O", 0.0298, 0.5442, 0.8547], ["O", 0.4797, 0.7299, 0.918], ["Be", 0.6721, 0.321, 0.9235], ["O", 0.1528, 0.1854, 0.9039], ["O", 0.4402, 0.512, 0.7953], ["O", 0.0551, 0.8942, 0.6919], ["O", 0.9013, 0.5109, 0.8041]]}, "definitions": "The barrier for holes is the channel's valence edge less the insulator's, and that for electrons is the insulator's conduction edge less the channel's. By our own rule, the glass's valence edge passes over one filled level for every 20 anions, which in oxides usually puts it 0.2 to 0.7 eV under the highest, and with nitrogen can put it further. Its conduction edge passes over up to as many empty levels that are spread over fewer than ten atoms.", "run_times": ["r²SCAN and HSE06 on the channel's crystal (4 atoms): 11 s on 16 vCPUs (Intel Xeon).", "melt, quench and vibrations of the glass with PET-MAD, 6 runs (121 atoms): 1,148 to 1,803 s each on 4 vCPUs (AMD EPYC, Intel Xeon).", "r²SCAN relaxation of the glass in the DFT code, 6 runs (121 atoms): 194 to 363 s each on 16 vCPUs (Intel Xeon).", "levels of the glass in the DFT code, once with HSE06 and twice with dielectric-dependent PBE0, 6 runs (121 atoms): 228 to 395 s each on 16 vCPUs (Intel Xeon).", "melt and quench of the insulator on the channel with PET-MAD, 10 runs (309 atoms): 752 to 1,524 s each on 16 vCPUs (AMD EPYC, Intel Xeon).", "r²SCAN relaxation of the stack in the DFT code, 10 runs (399 atoms): 554 to 1,122 s each on 16 vCPUs (Intel Xeon)."]}